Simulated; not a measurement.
{"formula": "Ba3YAl2O8", "space_group": "P2/c", "property": "orbital make-up of the electronic states", "method": {"name": "r²SCAN, with Löwdin's projections of the states", "program": "our DFT code", "known_error": "In our tests on 61 crystals, our DFT code and VASP agreed within 0.05 eV on a centre and 1 point on a share nine times in ten, but another choice of orbitals often changes a share by 10 to 60% of itself, and typically moves a centre by 0.1 eV, or by 0.3 for an early metal's d and 0.7 for a metal's p."}, "notes": ["Our DFT code projects the states on free atoms' orbitals, made orthogonal by Löwdin's method, and our own script averages over energy, so counts and shares are approximate.", "A shell's centre is the mean energy of the middle 80% of its filled states, over all its element's atoms, and its marks are the means around their 10% and 90% points. Its count includes its share of the bonds, so a formally empty shell has one too.", "What a shell has below the lowest energy that is counted, as in the 2s bands of N, O and F, is left out, so its count can be short.", "Energies are from the valence-band top, and states are counted down to −12 eV, or −17 for Ba 5p. A shell may have gaps between its marks, so its centre is a mean and needn't be a level. Weight in a distant band can pull a mark far out, and the centre too.", "The shares of the highest filled and the lowest empty state are means over any states that are degenerate with them. Those within 0.3 eV can differ, since a flatter band nearby can outweigh that state.", "The rest of the states lies in shells that aren't named, such as most elements' outer s, or in no orbital, as between the atoms. Most metals' empty p shells aren't projected on, so their neighbours' counts and shares take in part of that weight.", "The empty d shell of Ba is projected on for the shares, and not for the counts.", "The d shells of Ba and Y are wide enough to take in part of the neighbours' states, so their weight in the filled states can be too high.", "These states are calculated without spin–orbit coupling, which would split Ba 5p.", "The remaining notes are on the crystal's structure and ground state.", "Where the moments lie on non-metals, the gap in r²SCAN can be far narrower than a hybrid functional's.", "r²SCAN can choose the wrong magnetic order, or give one to a crystal that really has none."], "caution": "The crystal's structure or ground state is in some doubt; see the notes after the results.", "values": {"filled_shells": {"Ba 5p": {"electrons_per_atom": 5.9, "centre_eV": -10.49, "lower_mark_eV": -10.9, "upper_mark_eV": -9.7}, "Y 4d": {"electrons_per_atom": 1.3, "centre_eV": -2.12, "lower_mark_eV": -5.6, "upper_mark_eV": -0.9}, "Al 3p": {"electrons_per_atom": 0.7, "centre_eV": -2.4, "lower_mark_eV": -6.0, "upper_mark_eV": -1.3}, "O 2p": {"electrons_per_atom": 5.2, "centre_eV": -1.43, "lower_mark_eV": -3.2, "upper_mark_eV": -0.3}}, "shares_within_0.3_eV_of_the_valence_band_top_percent": {"O 2p": 95, "Ba 5d": 2, "the rest": 3}, "shares_within_0.3_eV_of_the_conduction_band_bottom_percent": {"O 2p": 88, "Ba 5d": 5, "Al 3p": 2, "the rest": 5}, "shares_of_the_highest_filled_state_percent": {"O 2p": 97, "Ba 5d": 1, "the rest": 1}, "shares_of_the_lowest_empty_state_percent": {"O 2p": 86, "Ba 5d": 4, "Al 3p": 3, "Y 4d": 1, "the rest": 6}, "other_spins_edge_below_the_valence_band_top_eV": 0.04, "other_spins_edge_above_the_conduction_band_bottom_eV": 3.35, "top_and_bottom_have_opposite_spins": false}, "structure": {"cell": {"a": 7.449, "b": 5.87, "c": 10.195, "beta": 94}, "sites": [["Ba", "2e", 0, 0.2235, 0.25], ["Ba", "4g", 0.3308, 0.2516, 0.582], ["Y", "2f", 0.5, 0.251, 0.25], ["Al", "4g", 0.2304, 0.2489, 0.9108], ["O", "4g", 0.0026, 0.2239, 0.6331], ["O", "4g", 0.2789, 0.2526, 0.0824], ["O", "4g", 0.3292, 0.4929, 0.8465], ["O", "4g", 0.3394, 0.0106, 0.8478]], "relaxed_in": "r²SCAN", "starting_structure": "a calculated one from the Alexandria database"}, "ground_state": {"method": "r²SCAN", "program": "our DFT code", "energy_above_hull_meV_per_atom": 64, "magnetic_order": "ferromagnetic", "kind_of_order_is_decided_in_this_method": false}, "notes_on_the_results": {"notes": ["The highest energy at which Ba 5p holds most of the states is −10.22 eV, and the next band begins 6.00 eV above that.", "The remaining notes are on the crystal's structure and ground state.", "The crystal's relaxation began in space group P-3m1 with 14 atoms in the primitive cell, and didn't keep that symmetry.", "The magnetic order is undecided, since the lowest states are too close to rank with confidence.", "The gap depends on the order: in r²SCAN and on the same k-points, another state, with opposed spins and no net moment, has a gap that is 0.07 eV wider."]}, "run_times": {"this_property": ["Our DFT code, r²SCAN single point with density of states, 2 runs (56 atoms, 36 k-points, 240-point k-mesh for the density of states, spin-polarised): 6.7 to 9.4 min each on 16 vCPUs (AMD EPYC).", "Of these, the runs added for the analysis of the shells (methods run: r²SCAN) used 1.8 vCPU-hours.", "Of these, the runs added for the analysis of the band edges (methods run: r²SCAN) used 2.5 vCPU-hours.", "A calculation may also rest on runs that weren't added for it."]}}